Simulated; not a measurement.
{"formula": "CsTmZnTe3", "space_group": "Cmcm", "property": "point defect", "of": {"defect": "Cs on Tm's site"}, "method": {"name": "r²SCAN+rVV10 supercell at one k-point, searched from several starting structures in PBEsol, corrected for its size, and set against HSE06's band edges", "program": "VASP 6.6.1, with our DFT code for the band edges and the permittivity, and pydefect 0.10.1 for the correction", "known_error": "This sort of defect wasn't checked systematically, but donors' levels deeper than 0.1 eV were 0.4 eV from measured ones on average, and anion vacancies' 0.6 eV, and localised holes were up to 0.8 eV too deep; formation energies were 0.5 eV off for Schottky and Frenkel pairs, nearly all in halides, and a like calculation of neutral oxygen vacancies was 0.8 eV off."}, "notes": ["Charges from 0 to −2 were calculated, in a supercell of 48 atoms whose images lie 10.6 Å apart. There, at one mean-value k-point, away from Γ, VASP relaxed eight defect structures with PBEsol, and then, with r²SCAN+rVV10, the best at each charge that the defect held. A relaxation stops, often at its first step in the second functional, once it is predicted to gain under 4 meV more in the first or 8 meV in the second, and that gain is counted. One that runs out of steps may have up to 50 meV left. The size correction (after Kumagai and Oba) uses a static permittivity of 7.1 to 13.5 by axis.", "The competing phases have Tm only as trivalent, so a real phase with another valence could raise the defect's least cost.", "Only the nearest neighbours are listed, so longer bonds may be left out.", "The remaining notes are on the crystal's structure and ground state.", "Tm is calculated as trivalent, with its 4f electrons held in the core, so their moment and levels are left out. Its PAW file is pslibrary's, regenerated with an added f projector that was set by agreement with VASP.", "Tm's empty 4f level may really lie below the conduction band, and narrow the gap.", "The gap in r²SCAN+rVV10 is typically 20 to 30% too narrow, by our tests.", "With spin–orbit coupling a gap in r²SCAN+rVV10 is usually too narrow, so it needn't be nearer the real one than the gap without.", "The ground state's values with spin–orbit coupling are our DFT code's without it, plus the changes that VASP finds in r²SCAN, since our DFT code can't add it with our PAW files that hold 4f electrons in the core."], "caution": "Some of these results are doubtful; see the notes after them.", "values": {"host_band_gap_eV": 2.09, "stable_charges": [0, -1, -2], "further_charges_may_be_stable": true, "transition_levels": [{"charges": "0/-1", "above_valence_band_eV": null, "below_conduction_band_eV": null}, {"charges": "-1/-2", "above_valence_band_eV": 0.77, "below_conduction_band_eV": 1.31}], "formation_energy_with_fermi_level_at_valence_band_top_eV": {"0": null, "-1": 2.79, "-2": 3.57}, "formation_energy_with_fermi_level_in_mid_gap_eV": 1.48, "growth_for_these_energies": {"favours_the_defect": "most", "chemical_potentials_from_elements_at_0_K_eV": {"Cs": -2.02, "Tm": -4.18}, "in_equilibrium_with": ["solid Cs₂Te₃ from the Materials Project", "solid Cs₂ZnTe₂ (structure by analogy)", "solid Cs₂Zn₃Te₄ (structure by analogy)"]}, "opposite_growth": {"chemical_potentials_from_elements_at_0_K_eV": {"Cs": -2.06, "Tm": -2.52}, "in_equilibrium_with": ["solid ZnTe from the Materials Project", "solid TmZn₁₂ from the Materials Project", "solid Cs₃Tm₁₁Te₁₈ from the Materials Project"], "adds_to_formation_energy_eV": 1.71}, "unpaired_electrons_outside_4f_shells": {"-1": 1, "-2": 0}}, "structure": {"cell": {"a": 4.346, "b": 16.742, "c": 11.509}, "sites": [["Cs", "4c", 0, 0.2549, 0.25], ["Tm", "4a", 0, 0, 0], ["Zn", "4c", 0, 0.5401, 0.25], ["Te", "4c", 0, 0.9419, 0.25], ["Te", "8f", 0, 0.3784, 0.5547]], "relaxed_in": "r²SCAN+rVV10", "starting_structure": "a measured one from the Crystallography Open Database"}, "ground_state": {"method": "r²SCAN+rVV10", "program": "our DFT code", "energy_above_hull_meV_per_atom": 0, "magnetic_order_without_4f_moments": "none"}, "notes_on_the_results": {"notes": ["Aligned by the mean electrostatic potential, HSE06's valence-band top lies 0.22 eV below r²SCAN+rVV10's, and its conduction-band bottom 0.16 eV above r²SCAN+rVV10's, whose gap is 1.71 eV with the supercell's settings. These values leave out spin–orbit coupling, which narrows the ground state's gap by 0.24 eV. The 4f electrons of Tm are held in the core, so any band edge, level or trapping that they would bring is left out. Unless it is said below, a deep level stays put while those edges move, so its depth changes by that edge's shift.", "The level (0/−1) isn't given: a further hole may well be held like the one before it, but this method can't show how deeply. At the level (−1/−2) the hole is localised on a pair of Te that were 4.06 Å apart, though it is at the point of spreading. Its energy is taken from the orbital that it empties, in the distorted cell with that orbital filled, since r²SCAN would spread it out, and moves with the valence-band top from r²SCAN to HSE06. In our tests holes that spread this far over their neighbours came out 0.2 to 0.3 eV too deep in a cell of the usual size. It isn't known whether the defect can turn positive.", "At a charge of −2, it has 6 Te at 3.28 to 3.48 Å and 4 Zn at 3.66 to 3.70 Å, where Tm had 6 Te at 3.04 Å and 4 Zn at 3.67 Å. At a charge of −1 the defect has the localised hole. It is shared by two Te, which close from 4.06 to 3.55 Å and hold 34% and 23% of its orbital.", "The following capture's numbers are only for information, and aren't settled, since the carrier is loosely trapped, and in GaN such a one's emission came out 0.8 eV too low. At a charge of −1 the defect can capture an electron from the conduction-band bottom, which frees 1.31 eV. The atoms then move, by 9.1 amu^½ Å in mass-weighted distance, and give 0.47 eV to phonons, so the emission peaks at 0.84 eV. Of that relaxation, 0.10 eV is the correction for the cell's size, mostly for the ions' polarisation beyond it. The motion and its forces are only those within the cell. By the forces that set off that motion, the phonons' mean energy is 13 meV, and so the Huang–Rhys factor is 37. That makes the band 0.18 eV wide at half its height in the cold, and 0.37 eV at 300 K. The two states' parabolas cross 0.37 eV up, which is the classical barrier to capture without light. Any error in HSE06's gap passes into these energies.", "These numbers aren't settled, and are only for information. With the Fermi level at the valence-band top, the formation energy came out at 2.75 eV or less at a charge of 0. A bound isn't a run's energy, but that of the next charge with a weakly bound carrier added.", "With the Fermi level less than 0.30 eV below the conduction-band bottom its energy is below zero, so it would form until it had pushed the Fermi level back.", "The remaining notes are on the crystal's structure and ground state.", "The ground state's band edges weren't searched for again with spin–orbit coupling, so its gap with that may be too wide."]}, "run_times": {"this_property": ["Our DFT code, r²SCAN single point, 2 runs (12 atoms): 7 s (24 k-points) and 13 s (120 k-points) on 4 vCPUs (AMD EPYC).", "Our DFT code, r²SCAN single point with band energies (12 atoms, 24 k-points, bands at 49 k-points): 9 s on 16 vCPUs (Intel Xeon).", "Our DFT code, r²SCAN single point with band energies, 2 runs (12 atoms): 7 s (24 k-points, bands at 8 k-points) and 18 s (81 k-points, bands at 4 k-points) on 4 vCPUs.", "Our DFT code, HSE06 single point with band energies (12 atoms, 24 k-points, bands at 1 k-point): 2.1 min on 16 vCPUs (Intel Xeon).", "Our DFT code, r²SCAN DFPT Γ-point phonons, permittivity and Born charges with their ground state (12 atoms, 48 k-points, 768-point k-mesh for the field's response in a reduced basis): 4.2 min on one H100 GPU.", "pydefect, finite-size charge corrections, 10 runs: 2 to 3 s each on 4 vCPUs, summing to 23 s.", "Its runs, timed or not, include those on the perfect crystal, and any on an element, but not those behind its hull of competing phases."]}}